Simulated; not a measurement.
{"formula": "Ni2AsTe2", "space_group": "P6_3/mmc", "property": "one free layer's structure and bands, and the energy to peel it off the crystal", "method": {"name": "r²SCAN+rVV10", "program": "dft", "known_error": "In our tests its exfoliation energies lay within the wide scatter of measurements for three crystals and 35% under the one measurement for a fourth, and of gapless layers only graphene has been compared, whose work function it put 0.3 eV too low."}, "notes": ["The layer's values leave out spin–orbit coupling.", "The shortest contact between the crystal's layers is Te–Te.", "The layer was relaxed with about 14 Å of vacuum between its images, keeping its symmetry, and wasn't tested for distortions or unstable vibrations. Its cell is converged to about 0.3% by its stress, with any steps made between relaxations in fixed cells.", "The space group and the ground state are the bulk crystal's, as are the sizes of the errors in the later notes, though their warnings about the method hold for the layer too."], "caution": "Some of these results are doubtful; see the notes after them.", "values": {"exfoliation_energy_meV_per_Å2": 25.3, "exfoliation_energy_meV_per_atom": 61, "exfoliation_energy_from_a_better_stacking_meV_per_Å2": 25.9, "layer_band_gap_eV": 0.0, "layer_states_at_fermi_level_per_eV_per_atom": 0.5, "layer_work_function_eV": 4.63, "layer_magnetic_order": "none", "layer_thickness_between_outermost_nuclei_Å": 5.18, "layer_strain_when_freed_percent": -1.2, "layer_spacing_in_the_crystal_Å": 8.26, "shortest_contact_between_layers_Å": 3.85}, "structure": {"free_layer": {"layer_group_in_its_standard_setting": "p-6m2", "cell": {"a": 3.684, "b": 3.684, "gamma": 120.0}, "columns": ["element", "x", "y", "height_Å"], "atoms": [["Ni", 0.6667, 0.3333, -1.226], ["Ni", 0.6667, 0.3333, 1.226], ["As", 0.3333, 0.6667, 0.0], ["Te", 0.0, 0.0, -2.59], ["Te", 0.0, 0.0, 2.59]], "relaxed_in": "r²SCAN+rVV10"}, "bulk_crystal": {"cell": {"a": 3.729, "c": 16.527}, "sites": [["Ni", "4e", 0, 0, 0.1754], ["As", "2c", "1/3", "2/3", 0.25], ["Te", "4f", "1/3", "2/3", 0.5965]], "relaxed_in": "r²SCAN+rVV10", "starting_structure": "a calculated one, made by putting other elements into a structure from the Materials Project or the Crystallography Open Database and relaxing it with the learned potential PET-OMat"}}, "ground_state": {"method": "r²SCAN+rVV10", "program": "dft", "energy_above_hull_meV_per_atom": 10, "magnetic_order": "none"}, "notes_on_the_results": {"notes": ["By an estimate from runs of rigid layers, the crystal would gain 0.6 meV/Å² by sliding its layers to another stacking."]}, "run_times": {"this_property": ["r²SCAN+rVV10 single point, 5 runs (10 atoms, 900 k-points): 10 to 42 s each on 16 vCPUs (AMD EPYC), summing to 1.9 min.", "r²SCAN+rVV10 single point, 4 runs (5 atoms, 225 k-points, cell with vacuum): from 11 s to 23 s (spin-polarised) on 4 vCPUs (AMD EPYC), summing to 68 s.", "r²SCAN+rVV10 relaxation in a fixed cell, 3 runs (5 atoms, 225 k-points, cell with vacuum): from 16 s (5 steps) to 19 s (4 steps) on 4 vCPUs (AMD EPYC), summing to 53 s.", "r²SCAN+rVV10 single point with band energies (5 atoms, 225 k-points, bands at 111 k-points, cell with vacuum): 21 s on 4 vCPUs (AMD EPYC).", "Together these used 40 vCPU-minutes."]}}